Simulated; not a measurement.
{"formula": "Pd(NO3)2", "space_group": "P2_1/c", "property": "electronic permittivity and Born charges", "method": {"name": "HSE06 perturbation theory, with the ions held, on the structure from r²SCAN+rVV10", "program": "dft", "known_error": "In our tests of HSE06 on 19 crystals without moments, the electronic permittivity was typically 2% from the measured one, and at worst 35% too low."}, "notes": ["The indices and the reflectance, at normal incidence, hold well below the gap and above the vibrations, and the polarisability is by Clausius and Mossotti's relation. A single permittivity is a mean over directions, and the single index and the reflectance follow from the mean electronic permittivity. The principal indices are listed lowest first, and the birefringence is their spread.", "Tensors have x along a and y in the plane of a and b, and a Born tensor is that of the atom at its site's listed position, with a row for each direction of the field. An element's sites are numbered in the structure's order.", "The structure's stability wasn't tested in HSE06.", "The remaining notes are on the crystal's structure and ground state.", "In our tests on compounds of Rh, Ir, Pd, Pt or Au with oxygen or a halogen, the gap in r²SCAN+rVV10 was typically 30 to 50% narrower than HSE06's, which may itself be too wide."], "structure": {"cell": {"a": 4.61, "b": 5.93, "c": 8.138, "beta": 108.53}, "sites": [["Pd", "2a", 0, 0, 0], ["N", "4e", 0.2939, 0.1848, 0.328], ["O", "4e", 0.031, 0.1935, 0.2099], ["O", "4e", 0.3315, 0.1919, 0.9614], ["O", "4e", 0.5015, 0.0684, 0.3171]], "relaxed_in": "r²SCAN+rVV10", "starting_structure": "a calculated one from the Materials Project"}, "values": {"electronic_permittivity": 3.26, "refractive_index": 1.81, "principal_refractive_indices": [1.735, 1.744, 1.931], "birefringence": 0.196, "reflectance_below_the_gap": 0.082, "electronic_polarisability_Å3_per_formula_unit": 10.8, "electronic_permittivity_tensor": [[3.04, 0, -0.14], [0, 3.04, 0], [-0.14, 0, 3.7]], "born_charges_e": [{"site": "Pd", "mean": 1.95, "tensor": [[1.64, 0.63, -0.36], [0.75, 1.89, 0.51], [-0.59, 0.22, 2.32]]}, {"site": "N", "mean": 2.29, "tensor": [[2.03, -1.12, -0.16], [-0.12, 1.61, 1.67], [1.31, 0.79, 3.24]]}, {"site": "O1", "mean": -1.07, "tensor": [[-0.75, 0.14, -0.39], [-0.15, -0.53, -0.81], [-1.0, -0.39, -1.94]]}, {"site": "O2", "mean": -1.2, "tensor": [[-0.74, -0.63, 0.6], [-0.29, -1.18, 1.22], [0.13, 1.01, -1.67]]}, {"site": "O3", "mean": -1.0, "tensor": [[-1.35, 0.81, 0.14], [0.54, -0.85, -0.37], [-0.14, -0.2, -0.8]]}]}, "ground_state": {"method": "r²SCAN+rVV10", "program": "dft", "energy_above_hull_meV_per_atom": 0, "magnetic_order": "none"}, "notes_on_the_results": {"notes": ["Light that passes straight through the layers has indices of 1.744 and 1.927, which differ by 0.183."]}, "run_times": {"this_property": ["HSE06 single point (18 atoms, 24 k-points): 13 s on 16 vCPUs (AMD EPYC).", "HSE06 DFPT permittivity and Born charges with their ground state (18 atoms, 24 k-points): 4.3 min on 16 vCPUs (AMD EPYC).", "Together these used 72 vCPU-minutes."]}}